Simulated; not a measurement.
{"material": "CuAu(101) on RuB₂(210) (ruthenium diboride structure)", "family": "metal films on borides", "design": {"metal": "CuAu(101)", "substrate": "RuB2(210)"}, "interface": "CuAu(101) on RuB₂(210) (ruthenium diboride structure)", "metal_structure": "L1₀", "model": "A clean film on a clean face, at 0 K. It is strained to a common cell with at least six of its atoms to a layer, and never to a smaller one or a multiple of that, even where the two lattices match, so it usually meets the face at many different sites. The work of adhesion is the work to part them, or twice the metal's surface energy if that is less. The contact angle follows from it by the Young–Dupré equation.", "method": "r²SCAN+rVV10 with PAW at 450 eV, in the DFT code. The learned potential PET-MAD searched for the face's reconstruction and the film's placing, and DFT relaxed the lowest that it found, with the ceramic's lower half held and the film's outer layers rigid. There is no dipole correction. Each material's crystal and surface energy, and an insulator's band edges, were calculated once beforehand, and aren't among this design's timed runs.", "check_against_measurements": {"summary": "The work of adhesion was compared with published wetting, mostly read at second hand (Samsonov 1973, Passerone 2006 and 2007, and others). Nearly all is of liquid drops, whose works were divided by 0.78, the median ratio of the liquids' measured tensions to the calculated surface energies. On 18 pairs, changes were 1.21 J/m² off, against 1.36 for predicting none. All 18 were calculated to wet fully, though 13 were measured at over 90°, perhaps on oxidised faces. Each value is then twice the metal's surface energy, whatever the substrate. With one disputed pair, Cu on TiB₂, the method is no better than predicting no change. The height is unchecked. Those pairs are all on TiB₂, ZrB₂ and HfB₂, so the other borides are unchecked, as are films of Sb, Bi and compounds.", "properties": {"work of adhesion": {"bar": "missed, with an error in a change of 1.21 J/m² where at most 0.45 was allowed, and 55% of signs right where 80% were needed", "least_change_taken_as_resolved": "1.3 J/m²"}}}, "warnings": ["The film is perfectly ordered, and none of its elements is let gather at a face. Its contact angle is only formal."], "work_of_adhesion_J_per_m2": 2.64, "work_to_part_J_per_m2": 2.64, "work_to_part_before_sides_relax_J_per_m2": 3.24, "work_to_part_by_PET_MAD_J_per_m2": 2.24, "given_back_as_sides_relax_J_per_m2": {"film": 0.44, "ceramic": 0.16}, "contact_angle_degrees": 29, "metal_surface_energy_J_per_m2": 1.41, "ceramic_surface_energy_mean_of_both_faces_J_per_m2": 2.87, "first_layer_above_highest_ceramic_atom_angstrom": 1.36, "first_layer_to_nearest_ceramic_atom": {"Au–B": {"least_angstrom": 2.17, "mean_angstrom": 2.41, "film_atoms": 6, "film_atoms_near_the_least": 5, "near_means_within_angstrom": 0.35}, "Au–Ru": {"least_angstrom": 2.78, "mean_angstrom": 2.98, "film_atoms": 6, "film_atoms_near_the_least": 4, "near_means_within_angstrom": 0.35}, "Cu–B": {"least_angstrom": 2.11, "mean_angstrom": 2.3, "film_atoms": 6, "film_atoms_near_the_least": 5, "near_means_within_angstrom": 0.35}, "Cu–Ru": {"least_angstrom": 2.42, "mean_angstrom": 2.68, "film_atoms": 6, "film_atoms_near_the_least": 4, "near_means_within_angstrom": 0.35}}, "in_the_top_angstrom_of_a_cell_of_the_bare_face": "4 B and 2 Ru", "area_angstrom2": 78.3, "film_principal_strains": [0.0692, -0.0546], "angle_as_laid_between_film_shortest_in_plane_bond_and_face_shortest_repeat_degrees": 61.0, "k_mesh": [3, 3, 1], "crystals": ["RuB₂ is indexed in Pmmn, with a = 2.862 Å, b = 4.634 Å, c = 4.035 Å, as DFT relaxed it. It started from the Crystallography Open Database's entry 1510818, which PET-MAD relaxed first.", "CuAu is indexed in P4/mmm, with a = 2.845 Å, c = 3.533 Å, as DFT relaxed it. It started from the Crystallography Open Database's entry 9004223, which PET-MAD relaxed first."], "structure_relaxed_by_PET_MAD": {"cell_angstrom": [[0.0, 8.07, 0.0], [-9.7, 0.0, 0.0], [0.0, 0.0, 27.1]], "elements": ["B", "B", "Ru", "Ru", "B", "B", "B", "B", "Ru", "Ru", "B", "B", "B", "B", "Ru", "Ru", "B", "B", "B", "B", "Ru", "Ru", "B", "B", "B", "B", "Ru", "Ru", "B", "B", "B", "B", "Ru", "Ru", "B", "B", "B", "B", "Ru", "Ru", "B", "B", "B", "B", "Ru", "Ru", "B", "B", "B", "B", "Ru", "Ru", "B", "B", "B", "B", "Ru", "Ru", "B", "B", "B", "B", "Ru", "Ru", "B", "B", "B", "B", "Ru", "Ru", "B", "B", "Cu", "Cu", "Cu", "Cu", "Cu", "Cu", "Au", "Au", "Au", "Au", "Au", "Au", "Cu", "Cu", "Cu", "Cu", "Cu", "Cu", "Au", "Au", "Au", "Au", "Au", "Au", "Cu", "Cu", "Cu", "Cu", "Cu", "Cu", "Au", "Au", "Au", "Au", "Au", "Au", "Cu", "Cu", "Cu", "Cu", "Cu", "Cu", "Au", "Au", "Au", "Au", "Au", "Au"], "positions_angstrom": [[-7.988, 1.5, 5.5], [-7.988, 5.534, 5.5], [-8.776, 3.485, 5.869], [-8.776, 7.52, 5.869], [-9.63, 1.512, 5.984], [-9.63, 5.547, 5.984], [-5.334, 2.608, 6.213], [-5.334, 6.643, 6.213], [-6.236, 0.641, 6.396], [-6.236, 4.676, 6.396], [-7.038, 2.615, 6.495], [-7.038, 6.65, 6.495], [-2.745, 1.476, 6.889], [-2.745, 5.511, 6.889], [-3.625, 3.441, 7.104], [-3.625, 7.476, 7.104], [-4.446, 1.464, 7.191], [-4.446, 5.499, 7.191], [-0.1, 2.601, 7.428], [-0.1, 6.636, 7.428], [-1.004, 0.619, 7.597], [-1.004, 4.654, 7.597], [-1.827, 2.602, 7.948], [-1.827, 6.637, 7.948], [-7.137, 1.472, 8.132], [-7.137, 5.507, 8.132], [-7.993, 3.432, 8.489], [-7.993, 7.467, 8.489], [-8.879, 1.478, 8.654], [-8.879, 5.513, 8.654], [-4.507, 2.572, 8.816], [-4.507, 6.607, 8.816], [-5.375, 0.616, 9.084], [-5.375, 4.651, 9.084], [-6.242, 2.572, 9.351], [-6.242, 6.607, 9.351], [-1.871, 1.463, 9.499], [-1.871, 5.498, 9.499], [-2.738, 3.407, 9.826], [-2.729, 7.449, 9.811], [-3.62, 1.446, 10.074], [-3.61, 5.49, 10.05], [-8.935, 2.562, 10.186], [-8.917, 6.594, 10.197], [-0.129, 0.604, 10.353], [-0.126, 4.635, 10.328], [-0.977, 2.558, 10.726], [-0.96, 6.589, 10.7], [-6.268, 1.429, 10.916], [-6.269, 5.476, 10.891], [-7.125, 3.404, 11.185], [-7.115, 7.421, 11.22], [-8.007, 1.425, 11.391], [-8.016, 5.478, 11.412], [-3.655, 2.507, 11.661], [-3.647, 6.574, 11.619], [-4.528, 0.548, 11.86], [-4.494, 4.6, 11.828], [-5.379, 2.55, 12.042], [-5.371, 6.557, 12.074], [-1.073, 1.419, 12.252], [-1.028, 5.441, 12.212], [-1.936, 3.379, 12.523], [-1.86, 7.41, 12.494], [-2.797, 1.373, 12.84], [-2.741, 5.437, 12.694], [-8.124, 2.484, 12.876], [-8.052, 6.496, 13.015], [-9.004, 0.525, 12.959], [-9.021, 4.499, 12.946], [-0.115, 2.483, 13.378], [-0.058, 6.52, 13.346], [-8.32, 10.3, 14.99], [-13.237, 10.398, 14.655], [-8.308, 7.474, 15.091], [-13.298, 7.902, 14.488], [-8.206, 5.009, 15.2], [-13.347, 4.866, 14.518], [-10.785, 8.976, 15.094], [-15.636, 9.027, 14.568], [-11.033, 6.312, 15.087], [-15.653, 6.336, 14.226], [-10.692, 11.712, 15.114], [-15.902, 11.669, 13.934], [-10.166, 10.311, 17.244], [-15.005, 10.317, 16.852], [-10.154, 7.605, 17.218], [-14.991, 7.605, 16.757], [-10.172, 4.982, 17.231], [-15.043, 4.878, 16.465], [-7.622, 8.95, 17.142], [-12.684, 8.964, 17.099], [-7.51, 6.27, 17.253], [-12.776, 6.26, 17.134], [-7.584, 11.627, 17.184], [-12.717, 11.66, 17.052], [-7.146, 10.306, 19.384], [-11.996, 10.306, 19.384], [-7.146, 7.617, 19.384], [-11.996, 7.617, 19.384], [-7.146, 4.927, 19.384], [-11.996, 4.927, 19.384], [-9.57, 8.962, 19.384], [-14.421, 8.962, 19.384], [-9.57, 6.272, 19.384], [-14.421, 6.272, 19.384], [-9.57, 11.651, 19.384], [-14.421, 11.651, 19.384], [-9.054, 10.306, 21.6], [-13.904, 10.306, 21.6], [-9.054, 7.617, 21.6], [-13.904, 7.617, 21.6], [-9.054, 4.927, 21.6], [-13.904, 4.927, 21.6], [-6.629, 8.962, 21.6], [-11.479, 8.962, 21.6], [-6.629, 6.272, 21.6], [-11.479, 6.272, 21.6], [-6.629, 11.651, 21.6], [-11.479, 11.651, 21.6]]}, "structure_relaxed_by_DFT": {"cell_angstrom": [[0.0, 8.07, 0.0], [-9.7, 0.0, 0.0], [0.0, 0.0, 27.1]], "elements": ["B", "B", "Ru", "Ru", "B", "B", "B", "B", "Ru", "Ru", "B", "B", "B", "B", "Ru", "Ru", "B", "B", "B", "B", "Ru", "Ru", "B", "B", "B", "B", "Ru", "Ru", "B", "B", "B", "B", "Ru", "Ru", "B", "B", "B", "B", "Ru", "Ru", "B", "B", "B", "B", "Ru", "Ru", "B", "B", "B", "B", "Ru", "Ru", "B", "B", "B", "B", "Ru", "Ru", "B", "B", "B", "B", "Ru", "Ru", "B", "B", "B", "B", "Ru", "Ru", "B", "B", "Cu", "Cu", "Cu", "Cu", "Cu", "Cu", "Au", "Au", "Au", "Au", "Au", "Au", "Cu", "Cu", "Cu", "Cu", "Cu", "Cu", "Au", "Au", "Au", "Au", "Au", "Au", "Cu", "Cu", "Cu", "Cu", "Cu", "Cu", "Au", "Au", "Au", "Au", "Au", "Au", "Cu", "Cu", "Cu", "Cu", "Cu", "Cu", "Au", "Au", "Au", "Au", "Au", "Au"], "positions_angstrom": [[-7.988, 1.5, 5.5], [-7.988, 5.534, 5.5], [-8.776, 3.485, 5.869], [-8.776, 7.52, 5.869], [-9.63, 1.512, 5.984], [-9.63, 5.547, 5.984], [-5.334, 2.608, 6.213], [-5.334, 6.643, 6.213], [-6.236, 0.641, 6.396], [-6.236, 4.676, 6.396], [-7.038, 2.615, 6.495], [-7.038, 6.65, 6.495], [-2.745, 1.476, 6.889], [-2.745, 5.511, 6.889], [-3.625, 3.441, 7.104], [-3.625, 7.476, 7.104], [-4.446, 1.464, 7.191], [-4.446, 5.499, 7.191], [-0.1, 2.601, 7.428], [-0.1, 6.636, 7.428], [-1.004, 0.619, 7.597], [-1.004, 4.654, 7.597], [-1.827, 2.602, 7.948], [-1.827, 6.637, 7.948], [-7.137, 1.472, 8.132], [-7.137, 5.507, 8.132], [-7.993, 3.432, 8.489], [-7.993, 7.467, 8.489], [-8.879, 1.478, 8.654], [-8.879, 5.513, 8.654], [-4.507, 2.572, 8.816], [-4.507, 6.607, 8.816], [-5.375, 0.616, 9.084], [-5.375, 4.651, 9.084], [-6.242, 2.572, 9.351], [-6.242, 6.607, 9.351], [-1.871, 1.463, 9.499], [-1.871, 5.498, 9.499], [-2.738, 3.423, 9.8], [-2.731, 7.462, 9.787], [-3.614, 1.463, 10.063], [-3.608, 5.507, 10.048], [-8.924, 2.561, 10.186], [-8.912, 6.593, 10.191], [-0.116, 0.602, 10.373], [-0.126, 4.635, 10.346], [-0.972, 2.565, 10.709], [-0.958, 6.596, 10.684], [-6.251, 1.459, 10.911], [-6.248, 5.495, 10.891], [-7.123, 3.426, 11.182], [-7.111, 7.453, 11.21], [-7.993, 1.448, 11.394], [-7.998, 5.494, 11.399], [-3.655, 2.554, 11.646], [-3.641, 6.613, 11.623], [-4.504, 0.587, 11.836], [-4.463, 4.644, 11.829], [-5.375, 2.569, 12.113], [-5.373, 6.587, 12.109], [-1.057, 1.446, 12.241], [-1.032, 5.47, 12.207], [-1.894, 3.418, 12.461], [-1.835, 7.459, 12.438], [-2.777, 1.428, 12.822], [-2.742, 5.508, 12.763], [-8.095, 2.51, 12.886], [-8.035, 6.516, 12.987], [-8.981, 0.542, 12.971], [-9.006, 4.539, 12.933], [-0.102, 2.498, 13.385], [-0.044, 6.546, 13.324], [-8.277, 10.262, 14.984], [-13.232, 10.392, 14.633], [-8.311, 7.466, 15.081], [-13.267, 7.873, 14.457], [-8.14, 4.967, 15.148], [-13.332, 4.87, 14.562], [-10.76, 9.004, 15.07], [-15.598, 9.011, 14.648], [-11.027, 6.329, 15.06], [-15.621, 6.325, 14.269], [-10.662, 11.737, 15.079], [-15.819, 11.636, 13.988], [-10.212, 10.324, 17.225], [-15.005, 10.326, 16.923], [-10.17, 7.605, 17.19], [-14.999, 7.615, 16.866], [-10.2, 4.993, 17.198], [-15.04, 4.844, 16.528], [-7.626, 8.942, 17.12], [-12.662, 8.953, 17.055], [-7.52, 6.257, 17.198], [-12.781, 6.256, 17.087], [-7.608, 11.621, 17.152], [-12.696, 11.655, 17.001], [-7.108, 10.306, 19.312], [-11.958, 10.306, 19.312], [-7.108, 7.616, 19.312], [-11.958, 7.616, 19.312], [-7.108, 4.926, 19.312], [-11.958, 4.926, 19.312], [-9.533, 8.961, 19.312], [-14.383, 8.961, 19.312], [-9.533, 6.271, 19.312], [-14.383, 6.271, 19.312], [-9.533, 11.651, 19.312], [-14.383, 11.651, 19.312], [-9.016, 10.306, 21.528], [-13.866, 10.306, 21.528], [-9.016, 7.616, 21.528], [-13.866, 7.616, 21.528], [-9.016, 4.926, 21.528], [-13.866, 4.926, 21.528], [-6.591, 8.961, 21.528], [-11.441, 8.961, 21.528], [-6.591, 6.271, 21.528], [-11.441, 6.271, 21.528], [-6.591, 11.651, 21.528], [-11.441, 11.651, 21.528]]}, "run_times": ["search of a film's placings with PET-MAD (120 atoms): 212 s on 16 vCPUs (AMD EPYC).", "r²SCAN+rVV10 relaxation of a slab, 5 runs (48 to 120 atoms): 54 to 647 s each on 16 vCPUs (AMD EPYC, Intel Xeon)."]}